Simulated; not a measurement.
{"step": "SiHI2* → SiI2* + H*", "face": "PtSi(011)", "about": "Part of a network of reactions for the thermal atomic layer deposition of PtSi on itself. The slab was cut from the crystal at rev-vdW-DF2's lattice (a = 5.657, b = 3.626, c = 5.967 Å), and is 8.2 Å thick, with its lowest 50% of atoms held and Si outermost. In rev-vdW-DF2 it had the lowest surface energy of 37 endings of 9 low-index faces that aren't polar, each in its smallest cell, at chemical potentials midway between those of the film's equilibria with its two neighbouring solids. In rev-vdW-DF2's tests of this slab with Cl, CO and an adatom, a finer k-mesh than the energies' moved an energy of adsorption by up to 0.02 eV (1.4%), and more held layers by 0.11 eV (9.7%), where the percentages are of those energies' mean size.", "method": "Plane-wave PAW DFT in our DFT code. rev-vdW-DF2 made the structures and vibrations, from starts that learned potentials proposed, and r²SCAN+rVV10, optB88-vdW and RPBE are single points on those structures. optB88-vdW is close kin to rev-vdW-DF2, so their agreement shows little, and RPBE has no dispersion, so it binds large fragments too weakly. A star marks what is adsorbed. Each fragment is alone in its cell on a clean face, where a film that grows is crowded and rough. Energies are electronic, with no zero-point energy unless they say so. The slab is Pt48Si48, with its lowest 48 atoms held, in a cell of 1.58 nm² by 25 Å, with a dipole correction. Its k-mesh is 2×2 shifted for structures and 2×2 shifted for energies, which are extrapolated from a Gaussian smearing of 0.2 eV. Each energy had a search for lower electronic states. rev-vdW-DF2's also tested for a magnet, and the other methods have spin only where it found one. Wavenumbers are with the slab held still, so by the reduced mass the stretch of a bond to one of its atoms is too low, by up to about half where that atom is much the lighter. Reactants and products are each at their lowest found, and apart, from runs that aren't among those timed here. Atoms count as bonded within 1.22 times the sum of their covalent radii plus 0.1 Å, and hollows of different stacking aren't told apart.", "search": "The learned potential PET-MAD began 18 scans and 40 guesses with the bonds half made, and refined the lowest, which it also tried at 24 other places. Another learned potential climbed from 32 copies of the lowest tops. DFT tried 4 of the lowest paths, and a lower one may exist. Moves between sites and conformers are taken to be faster than the step. One calculator jumped between all these structures, which is the likely cause of any warning on its trajectory's energy.", "known_errors": ["Against 15 barriers of small molecules on Ru, Rh, Ir and NiAl, derived from measurements (three are those of functionals that match molecular beams, one of them RPBE), the mean absolute error was 0.41 eV (46% of the mean size) in rev-vdW-DF2, 0.50 (55%) in r²SCAN+rVV10, 0.35 (39%) in optB88-vdW and 0.16 (18%) in RPBE. On average rev-vdW-DF2 put the 7 from the gas 0.56 eV (77%) too low, the 5 splittings on the surface 0.29 eV (31%) too low and the 3 recombinations 0.28 eV (22%) too high. In rev-vdW-DF2, 29 differences between them of over 0.2 eV (0.87 on average) were 58% off, and 86% had the right sign. So rev-vdW-DF2 missed our pass mark (0.2 eV and 25%, with differences under 50% off and 85% right in sign). RPBE met it. Trends between faces are barely tested. No measured case had a halogen, a precursor or a large ligand, or was on Mo or a silicide.", "A random 162 steps were searched again on PET-MAD alone, about three times as hard and from another seed. In rev-vdW-DF2 its top was over 0.1 eV lower (about 14% of a typical barrier) in 24, and that much higher in 11. Only 10 of the lower ones were converged saddles that lead to the products, and those were at most 0.5 eV lower.", "As a test of the program alone, VASP made r²SCAN+rVV10 single points on the same structures for 1099 steps of smaller fragments without spin. Its barriers differed from our DFT code's by a mean 0.004 eV (0.6% of their mean size), and by at most 0.03."], "outcome": "The top is a saddle that was converged on DFT's forces, with a negative curvature along its mode. DFT relaxations from its two sides gave the structures before and after it. Those could stop at 0.05 eV/Å, so either may be a shelf and no true minimum.", "top_above_the_reactants_eV": {"rev-vdW-DF2": 0.46, "r²SCAN+rVV10": 0.6, "optB88-vdW": 0.51, "RPBE": 0.81, "range": "0.35 eV, 59% of their mean size (0.14 eV without RPBE)"}, "reaction_energy_eV": {"rev-vdW-DF2": -0.4, "r²SCAN+rVV10": -0.38, "optB88-vdW": -0.36, "RPBE": -0.13, "range": "0.27 eV, 85% of their mean size (0.04 eV without RPBE)", "signs": "agree"}, "rates": {"about": "By transition-state theory, at kT/h over the highest in free energy of the top and the two sides, with no tunnelling, diffusion or count of equivalent paths. Where two fragments meet, a constant is per site, and is to be multiplied by both coverages. The adsorbate's atoms vibrate harmonically on a rigid slab, with imaginary modes and those under 50 cm⁻¹ raised to that, which understates the entropy of what is loosely bound.", "°C": [200, 300, 400], "forward": {"rev-vdW-DF2_zero_point_change_to_the_top_eV": -0.07, "rev-vdW-DF2_prefactor_over_the_top_at_300_°C_per_s": "8.2e+12", "log10_rate_constant_per_s": {"rev-vdW-DF2": [8.8, 9.5, 10.1], "r²SCAN+rVV10": [7.2, 8.3, 9.0], "optB88-vdW": [8.2, 9.1, 9.7], "RPBE": [5.0, 6.5, 7.5], "range": [3.8, 3.0, 2.6], "range_without_RPBE": [1.6, 1.2, 1.1]}}, "backward": {"rev-vdW-DF2_zero_point_change_to_the_top_eV": -0.06, "rev-vdW-DF2_prefactor_over_the_top_at_300_°C_per_s": "8.9e+12", "log10_rate_constant_per_s": {"rev-vdW-DF2": [4.3, 5.9, 6.9], "r²SCAN+rVV10": [3.0, 4.8, 6.0], "optB88-vdW": [4.3, 5.8, 6.9], "RPBE": [3.5, 5.2, 6.4], "range": [1.3, 1.1, 0.9], "range_without_RPBE": [1.3, 1.1, 0.9]}}}, "in_rev-vdW-DF2": {"apart": {"SiHI2*": "Si to 1 Si", "H*": "H to 1 Si", "SiI2*": "Si to 2 Pt and 1 Si"}, "along_the_path": {"before": {"eV_against_the_top_on_the_structures_mesh": -0.32, "parting_Si2–H3_Å": 1.5, "bonded": "I to 1 Si; Si to 1 Pt"}, "top": {"eV_against_the_top_on_the_structures_mesh": 0.0, "parting_Si2–H3_Å": 2.0, "bonded": "Si to 1 Pt; H to 1 Si"}, "after": {"eV_against_the_top_on_the_structures_mesh": -0.54, "parting_Si2–H3_Å": 3.18, "bonded": "Si to 2 Pt; H to 1 Si; I to 1 Si"}}, "at_the_top": {"bonds_to_the_slab_Å": {"Si2–Pt(s)": [2.4], "H3–Si(s)": [1.57]}, "own_bonds_Å": {"I1–Si2": 2.53, "Si2–I4": 2.5}, "bader_charge_e": -0.25, "bader_charges_e": {"I1": -0.38, "Si2": 1.12, "H3": -0.59, "I4": -0.39}, "work_function_eV": {"clean": 5.07, "with_it": 5.06}, "d_band_centre_of_the_bonded_atoms_when_clean_eV": -3.52, "largest_move_of_a_slab_atom_Å": 0.22, "wavenumbers_cm-1": "186i 17 25 38 52 78 94 211 320 362 639 1637", "structure_Å": "I1 0.00 0.00 2.82; Si2 1.58 1.21 1.26; H3 2.56 -0.53 1.25; I4 3.14 2.42 2.79; Pt(s) 0.61 2.11 -0.74; Si(s) 3.09 -1.08 -0.13"}}, "run_times": ["a search for a fragment's poses with the learned potential PET-MAD (100 atoms): 682 s on 16 vCPUs (AMD EPYC).", "a search for a step's saddles with the learned potential PET-MAD (100 atoms): 1,550 s on 16 vCPUs (Intel Xeon).", "rev-vdW-DF2 search for a saddle and its ends in our DFT code, with the learned potential PET-MAD choosing the steps, 2 runs (100 atoms): 573 to 1,467 s each on 16 vCPUs (AMD EPYC).", "rev-vdW-DF2 relaxation of a slab in our DFT code (96 atoms): 43 s on 16 vCPUs (AMD EPYC).", "rev-vdW-DF2 single point on a slab in our DFT code, with a search for lower electronic states, 3 runs (96 to 100 atoms): 25 to 562 s each on 16 vCPUs (AMD EPYC, Intel Xeon).", "r²SCAN+rVV10 single point on a slab in our DFT code, with a search for lower electronic states, 2 runs (96 to 100 atoms): 137 to 192 s each on 16 vCPUs (AMD EPYC).", "optB88-vdW single point on a slab in our DFT code, with a search for lower electronic states, 2 runs (96 to 100 atoms): 42 to 66 s each on 16 vCPUs (AMD EPYC, Intel Xeon).", "RPBE single point on a slab in our DFT code, with a search for lower electronic states, 2 runs (96 to 100 atoms): 25 to 139 s each on 16 vCPUs (AMD EPYC, Intel Xeon).", "searches for saddles and their ends with a learned potential, and not DFT (100 atoms): 30 s on one shared H100.", "rev-vdW-DF2 force constants of an adsorbate by finite differences in our DFT code (100 atoms): 467 s on 16 vCPUs (AMD EPYC)."]}